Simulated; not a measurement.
{"formula": "Mg2In3Ga4", "space_group": "P-1", "property": "plasma frequency and Fermi velocity", "method": {"name": "r²SCAN", "program": "The DFT code and BoltzTraP2 26.3.1", "known_error": "In our tests on 28 metals, its plasma frequencies missed the measured ones by 13% in the median and were mostly too high, most of all in the magnets Fe and FeSn, at 1.7 and 2.6 times the measured."}, "notes": ["BoltzTraP2 interpolated the bands from 13204 irreducible k-points. The sums over the Fermi surface are at 300 K, without spin–orbit coupling. The plasma frequency is Drude's, unscreened. All electrons are taken to have one mean free path λ, which isn't calculated. Correlations that make electrons heavier are left out."], "caution": "The crystal's structure or ground state is in some doubt; see the notes after the results.", "values": {"plasma_frequency_eV": 6.12, "rms_fermi_velocity_1e5_m_per_s": 9.3, "resistivity_times_mean_free_path_1e-16_ohm_m2": 13.0, "lowest_plasma_frequency_eV": 4.97, "highest_plasma_frequency_eV": 6.99, "resistivity_times_mean_free_path_along_best_axis_1e-16_ohm_m2": 10.5, "resistivity_times_mean_free_path_along_worst_axis_1e-16_ohm_m2": 17.8}, "structure": {"cell": {"a": 4.63, "b": 6.078, "c": 7.55, "alpha": 96.09, "beta": 101.33, "gamma": 108.64}, "sites": [["Mg", "2i", 0.0966, 0.4118, 0.687], ["In", "1a", 0, 0, 0], ["In", "2i", 0.3724, 1.0005, 0.6806], ["Ga", "2i", 0.2969, 0.54, 0.0857], ["Ga", "2i", 0.2906, 0.2988, 0.3716]], "relaxed_in": "r²SCAN", "starting_structure": "a calculated one from the Alexandria database"}, "ground_state": {"method": "r²SCAN", "program": "dft", "energy_above_hull_meV_per_atom": 85, "magnetic_order": "none"}, "notes_on_the_results": {"notes": ["The plasma frequency is 6.99 eV at 23° from [111], 6.23 at 16° from b and 4.97 at 10° from [10−1], with a root mean square of 6.12. On their own k-mesh, these sums have 0.36 states per eV and atom at the Fermi level.", "The resistivity times λ is 10.5 × 10⁻¹⁶ Ω m² at 26° from [111], 12.6 at 15° from b and 17.8 at 8° from [10−1], with a harmonic mean of 13.0.", "The remaining notes are on the crystal's structure and ground state.", "The crystal's relaxation moved far from the starting structure.", "Started from a learned potential's guess instead, DFT relaxes the crystal into another form, with space group C2/m and 21.72 Å³ per atom, which is 49 meV per atom lower, and which the energy above the hull doesn't count."]}, "run_times": {"this_property": ["r²SCAN single point with band energies, 14 runs (9 atoms, 270 k-points): from 13 s (bands at 212 k-points) to 63 s (bands at 2,641 k-points) on 16 vCPUs, summing to 8.7 min.", "BoltzTraP2, band interpolation and Boltzmann transport, 3 runs (9 atoms, 6 bands): from 10 s (212 irreducible k-points) to 34 s (1,532 irreducible k-points) on 4 vCPUs, summing to 55 s.", "BoltzTraP2, band interpolation and Boltzmann transport, 2 runs (9 atoms, 6 bands): 53 s (4,622 irreducible k-points) and 10 min (13,204 irreducible k-points) on 32 vCPUs (AMD EPYC).", "Together these used 8.2 vCPU-hours."]}}